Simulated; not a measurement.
{"formula": "BaCaAu2Zn2", "space_group": "P-3m1", "property": "electric field gradients and quadrupole couplings", "method": {"name": "r²SCAN", "program": "dft", "known_error": "These runs use's own PAW data, which differ from the ground state's."}, "notes": ["The gradients are for atoms at rest. Vzz is the tensor's principal value of largest size. A coupling is the size of eQVzz/h, for the isotope's tabulated quadrupole moment Q (Stone, IAEA, INDC(NDS)-0833, 2021).", "Spin–orbit coupling is left out, which can move the gradients at and beside Au. In our tests it moved some heavy elements' by next to nothing, and Bi's in Bi₂Se₃ by over half."], "caution": "Some of these results are doubtful; see the notes after them.", "values": {"sites": {"Ba": {"Vzz_1e21_V_per_m2": -9.29, "asymmetry": 0.0, "isotope": "137Ba", "quadrupole_coupling_size_MHz": 53.0, "highest_NQR_line_MHz": 26.5}, "Ca": {"Vzz_1e21_V_per_m2": null}, "Au": {"Vzz_1e21_V_per_m2": 21.1, "asymmetry": 0.0, "Vzz_axis": "along c", "isotope": "197Au", "quadrupole_coupling_size_MHz": 279, "highest_NQR_line_MHz": 140}, "Zn": {"Vzz_1e21_V_per_m2": 6.9, "asymmetry": 0.0, "isotope": "67Zn", "quadrupole_coupling_size_MHz": 20.4, "highest_NQR_line_MHz": 6.11}}}, "structure": {"cell": {"a": 4.59, "c": 8.099}, "sites": [["Ba", "1a", 0, 0, 0], ["Ca", "1b", 0, 0, 0.5], ["Au", "2d", "1/3", "2/3", 0.2946], ["Zn", "2d", "1/3", "2/3", 0.7033]], "relaxed_in": "r²SCAN", "starting_structure": "a calculated one from the Alexandria database"}, "ground_state": {"method": "r²SCAN", "program": "dft", "energy_above_hull_meV_per_atom": 1, "magnetic_order": "none"}, "notes_on_the_results": {"notes": ["In 10²¹ V/m², Vzz comes out as +0.32 (asymmetry 0.00) at Ca. That isn't given as a value, since it changes much with the k-points.", "By Löwdin's projections in the DFT code, Au's d orbitals hold 9.73 electrons, and dxy + dx²−y² − (dxz + dyz)/2 − dz² is −0.02, with z along the axis of Vzz. These counts move charge from anions to cations, so they compare only between sites with like neighbours, and to about 0.03 electron. A positive imbalance makes Vzz more positive, but uneven p orbitals, which aren't counted, often outweigh it.", "The gradient at Au is less sure than the known error says. Those of linear gold(I) were 11 to 38% too small, and those of square-planar gold(III) up to 1.9 mm/s off, most of all where the measured one is near zero.", "At Ba and Zn, a coarser mesh of k-points may change the gradient by up to a quarter, or by 0.04 × 10²¹ V/m² where it is small."]}, "run_times": {"this_property": ["r²SCAN single point with electric field gradients (6 atoms, 3,240 k-points): 63 s on 4 vCPUs (Intel Xeon).", "r²SCAN single point with electric field gradients on a coarser k-mesh as a check (6 atoms, 1,536 k-points): 22 s on 4 vCPUs (Intel Xeon).", "r²SCAN single point (6 atoms, 726 k-points): 18 s on 4 vCPUs (AMD EPYC).", "Together these used 6.9 vCPU-minutes."]}}